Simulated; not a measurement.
{"formula": "Y2GeSb", "space_group": "Cmcm", "property": "orbital make-up of the electronic states", "method": {"name": "r²SCAN+rVV10, with Löwdin's projections of the states", "program": "our DFT code", "known_error": "In our tests on 61 crystals, our DFT code and VASP agreed within 0.05 eV on a centre and 1 point on a share nine times in ten, but another choice of orbitals often changes a share by 10 to 60% of itself, and typically moves a centre by 0.1 eV, or by 0.3 for an early metal's d and 0.7 for a metal's p."}, "notes": ["Our DFT code projects the states on free atoms' orbitals, made orthogonal by Löwdin's method, and our own script averages over energy, so counts and shares are approximate.", "A shell's centre is the mean energy of the middle 80% of its filled states, over all its element's atoms, and its marks are the means around their 10% and 90% points. Its count includes its share of the bonds, so a formally empty shell has one too.", "Energies are from the Fermi level, and states are counted down to −17 eV. A shell may have gaps between its marks, so its centre is a mean and needn't be a level. Weight in a distant band can pull a mark far out, and the centre too.", "Densities of states are of both spins, and are converged to about 5%, except beside narrow peaks and in dips. Those at the Fermi level are averaged over about 0.1 eV, so beside a steep edge they take in its tail.", "The rest of the states lies in shells that aren't named, such as most elements' outer s, or in no orbital, as between the atoms. Most metals' empty p shells aren't projected on, so their neighbours' counts and shares take in part of that weight.", "The d shell of Y is wide enough to take in part of the neighbours' states, so its weight in the filled states and at the Fermi level can be too high.", "These states are calculated without spin–orbit coupling, which would split Sb 5p."], "structure": {"cell": {"a": 4.349, "b": 23.133, "c": 4.155}, "sites": [["Y", "4c", 0, 0.0604, 0.25], ["Y", "4c", 0, 0.3221, 0.25], ["Ge", "4c", 0, 0.4576, 0.25], ["Sb", "4c", 0, 0.1887, 0.25]], "relaxed_in": "r²SCAN+rVV10", "starting_structure": "a calculated one from the Alexandria database"}, "values": {"filled_shells": {"Y 4d": {"electrons_per_atom": 2.1, "centre_eV": null, "lower_mark_eV": null, "upper_mark_eV": -0.4}, "Ge 4s": {"electrons_per_atom": 1.4, "centre_eV": -8.52, "lower_mark_eV": -10.1, "upper_mark_eV": -5.9}, "Ge 4p": {"electrons_per_atom": 3.0, "centre_eV": -2.52, "lower_mark_eV": -5.0, "upper_mark_eV": -1.0}, "Sb 5s": {"electrons_per_atom": 1.5, "centre_eV": -9.33, "lower_mark_eV": -9.9, "upper_mark_eV": -8.3}, "Sb 5p": {"electrons_per_atom": 3.8, "centre_eV": -2.46, "lower_mark_eV": -3.8, "upper_mark_eV": -1.3}}, "states_at_the_fermi_level_per_eV_per_atom": 0.33, "mean_states_per_eV_per_atom_in_ranges_from_the_fermi_level": {"−1.5 to 0 eV": 0.35, "−0.3 to 0 eV": 0.36, "0 to 0.3 eV": 0.3, "0 to 1.5 eV": 0.42}, "shares_at_the_fermi_level_percent": {"Y 4d": 65, "Ge 4p": 22, "Sb 5p": 8, "the rest": 4}, "states_at_the_fermi_level_per_eV_per_atom_of_its_element": {"Y 4d": 0.43, "Ge 4s": 0.004, "Ge 4p": 0.3, "Sb 5s": 0.001, "Sb 5p": 0.11}}, "ground_state": {"method": "r²SCAN+rVV10", "program": "our DFT code", "energy_above_hull_meV_per_atom": 70, "magnetic_order": "none"}, "notes_on_the_results": {"notes": ["Part of Y 4d lies far down, among the s bands, which pull its lower mark down to −7.5 eV, and can pull its centre too, which comes out at −2.38 eV, so neither is given as a value.", "Within 1.5 eV of the Fermi level the density of states, per eV and atom and averaged over about 0.1 eV, is highest (0.69) at the lower end of that range. Within 1.5 eV of the Fermi level it is lowest (0.15) at −0.80 eV."]}, "run_times": {"this_property": ["Our DFT code, r²SCAN+rVV10 single point with density of states (8 atoms, 576 k-points, 3,600-point k-mesh for the density of states): 42 s on 16 vCPUs (AMD EPYC)."]}}